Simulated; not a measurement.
{"formula": "CrFeNi6", "space_group": "P4/mmm", "property": "magnetic moments under pressure", "method": {"name": "r²SCAN, from cells of slightly less and more volume with the shape and atoms relaxed, at 0 K", "program": "dft", "known_error": "In our tests of r²SCAN on three strongly magnetic metals, the net moment's fall with pressure was within 12% of the measured one in two of them, but three times too small in YFe₂, and in 29 crystals whose d ln m/d ln V was 1 or more, another meta-GGA found no magnetic order in half, and typically differed by a factor of two in the rest."}, "notes": ["The remaining notes are on the crystal's structure and ground state.", "r²SCAN puts the magnetic metals Cr, Fe and Co too low in energy beside many of their compounds, so one that has been made can seem unstable, most of all where that element is among its competing phases.", "r²SCAN can give a metal moments that are too large, or that the real one lacks, and can choose the wrong order."], "values": {"log_moment_slope_with_log_volume": 1.16, "hydrostatic_bulk_modulus_GPa": 193}, "structure": {"cell": {"a": 3.529, "c": 7.055}, "sites": [["Cr", "1a", 0, 0, 0], ["Fe", "1b", 0, 0, 0.5], ["Ni", "1c", 0.5, 0.5, 0], ["Ni", "1d", 0.5, 0.5, 0.5], ["Ni", "4i", 0, 0.5, 0.2546]], "relaxed_in": "r²SCAN", "starting_structure": "a calculated one from the Alexandria database"}, "ground_state": {"method": "r²SCAN", "program": "dft", "energy_above_hull_meV_per_atom": 20, "magnetic_order": "ferromagnetic"}, "notes_on_the_results": {"notes": ["With 2% less and more volume (steps of 0.02 in ln V), and the shape and atoms relaxed, in the same magnetic order, the pressure changes by +4.04 and −3.69 GPa, which is a bulk modulus of 193 GPa. Each 1% of volume changes a by 0.34% and c by 0.33%.", "The integral of the spin density's size, which is 1.38 μB per atom, changes by −2.45% when squeezed and by +2.19% when stretched, so d ln m/d ln V is 1.16. The net moment changes by −0.219 and +0.194 μB per formula unit."]}, "run_times": {"this_property": ["r²SCAN relaxation in a fixed cell, 5 runs (8 atoms, 980 k-points, spin-polarised): from 8 s (1 step) to 36 s (3 steps) on 16 vCPUs, summing to 98 s."]}}